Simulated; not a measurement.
{"formula": "Mn2Rh3Zn", "space_group": "Cmmm", "property": "orbital make-up of the electronic states", "method": {"name": "r²SCAN, with Löwdin's projections of the states", "program": "our DFT code", "known_error": "In our tests on 61 crystals, our DFT code and VASP agreed within 0.05 eV on a centre and 1 point on a share nine times in ten, but another choice of orbitals often changes a share by 10 to 60% of itself, and typically moves a centre by 0.1 eV, or by 0.3 for an early metal's d and 0.7 for a metal's p."}, "notes": ["Our DFT code projects the states on free atoms' orbitals, made orthogonal by Löwdin's method, and our own script averages over energy, so counts and shares are approximate.", "A shell's centre is the mean energy of the middle 80% of its filled states, over all its element's atoms, and its marks are the means around their 10% and 90% points. Its count includes its share of the bonds, so a formally empty shell has one too.", "In our tests against measurement (in arXiv:1505.05245 and arXiv:2007.11150), r²SCAN put the d states of Zn and Cd 1.6 to 3.2 eV too high.", "Energies are from the Fermi level, and states are counted down to −12 eV, or −17 for Zn 3d. A shell may have gaps between its marks, so its centre is a mean and needn't be a level. Weight in a distant band can pull a mark far out, and the centre too.", "Densities of states are of both spins, and are converged to about 5%, except beside narrow peaks and in dips. Those at the Fermi level are averaged over about 0.1 eV, so beside a steep edge they take in its tail.", "The rest of the states lies in shells that aren't named, such as most elements' outer s, or in no orbital, as between the atoms. Most metals' empty p shells aren't projected on, so their neighbours' counts and shares take in part of that weight.", "The remaining notes are on the crystal's structure and ground state.", "r²SCAN can give a metal moments that are too large, or that the real one lacks, and can choose the wrong order.", "r²SCAN's large moments on Mn made several metals' volumes over 5% too large in our tests."], "caution": "The crystal's structure or ground state is in some doubt; see the notes after the results.", "structure": {"cell": {"a": 4.281, "b": 12.834, "c": 5.98}, "sites": [["Mn", "2a", 0, 0, 0], ["Mn", "2d", 0, 0, 0.5], ["Mn", "4i", 0, 0.3337, 0], ["Rh", "4l", 0, 0.5, 0.2505], ["Rh", "8n", 0, 0.1674, 0.252], ["Zn", "4j", 0, 0.3346, 0.5]], "relaxed_in": "r²SCAN", "starting_structure": "a calculated one from the Alexandria database"}, "values": {"filled_shells": {"Mn 3d": {"electrons_per_atom": 5.5, "centre_eV": -2.74, "lower_mark_eV": -4.5, "upper_mark_eV": -0.8}, "Rh 4d": {"electrons_per_atom": 8.5, "centre_eV": -2.45, "lower_mark_eV": -4.6, "upper_mark_eV": -0.7}, "Zn 3d": {"electrons_per_atom": 10.0, "centre_eV": -6.89, "lower_mark_eV": -7.1, "upper_mark_eV": -6.0}}, "states_at_the_fermi_level_per_eV_per_atom": 0.61, "mean_states_per_eV_per_atom_in_ranges_from_the_fermi_level": {"−1.5 to 0 eV": 1.23, "−0.3 to 0 eV": 0.78, "0 to 0.3 eV": 0.53, "0 to 1.5 eV": 0.37}, "shares_at_the_fermi_level_percent": {"Rh 4d": 65, "Mn 3d": 21, "the rest": 14}, "states_at_the_fermi_level_per_eV_per_atom_of_its_element": {"Mn 3d": 0.38, "Rh 4d": 0.79, "Zn 3d": 0.018}}, "ground_state": {"method": "r²SCAN", "program": "our DFT code", "energy_above_hull_meV_per_atom": 5, "magnetic_order": "antiferromagnetic"}, "notes_on_the_results": {"notes": ["Within 1.5 eV of the Fermi level the density of states, per eV and atom and averaged over about 0.1 eV, is highest (2.10) at −1.40 eV. Within 1.5 eV of the Fermi level it is lowest (0.24) at +0.95 eV.", "The remaining notes are on the crystal's structure and ground state.", "In its magnetic order, a distortion shifts atoms by up to 0.01 Å, which is averaged out in the structure that is given."]}, "run_times": {"this_property": ["Our DFT code, r²SCAN single point with density of states (24 atoms, 9×9×9 k-mesh, 16×16×16 k-mesh for the density of states, spin-polarised): 19 min on 16 vCPUs (AMD EPYC)."]}}